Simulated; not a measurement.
{"material": "amorphous Cu₆₇Zr₃₃", "family": "amorphous metals", "design": {"base": "Cu", "second": "Zr", "second_percent": 33, "third": null, "third_percent": 0, "fourth": null, "fourth_percent": 0}, "nominal_atomic_percent": {"Cu": 67.0, "Zr": 33.0}, "method": "The learned potential PET-MAD-S 1.6 cooled 6 melts of about 100 atoms (starting temperature 1500 to 1900 K) at 12 to 15 K/ps, with its pressure corrected to DFT's, to 45% of their starting temperature, and then to 300 K in a few ps. r²SCAN then relaxed each glass's atoms and volume at 0 K. So fast a quench leaves more disorder than a real glass has, and the composition may really crystallise or unmix. VASP then calculated the cells in r²SCAN at one k-point, without spin. A cell counts as relaxed if no force is over 0.15 eV/Å. For the moduli, our DFT code relaxed the atoms of each cell further, to a tolerance of 0.01 eV/Å, in r²SCAN at one k-point, at VASP's volume and with spin treated as in VASP. In the cells that gave moduli, no atom moved by more than 0.06 Å. Our DFT code then relaxed the atoms again under each of six strains, at ±1%. A cell gives no moduli if an atom then moves by over 0.15 Å. The cells that stay elastic may be stiffer than the others. A standard error from two or three cells can be far too small. One k-point is coarse for a metal, so a finer mesh could move the moduli either way. The moduli are Voigt's averages, an upper bound. Neighbours are counted within the mean of their solid-angle shells, and their means are over the atoms. The mean bond length averages each kind of bond's median. In the list of neighbours alone, the pairs of Zr with any metal are instead counted up to the first minimum in each pair's radial distribution function, pooled over our metallic glasses: 3.82 Å for Cu–Zr and 4.18 Å for Zr–Zr. Those minima are broad, and cutoffs that were 0.1 Å shorter would lower the count around Zr by 2%. The longest of those pairs needn't touch. The solid-angle shells leave out a large atom's furthest neighbours, so the mean coordination number is under this list's average of 13.1, and the mean bond length is shorter than it would be over this list's pairs. Counts up to those minima weren't in the check against measurements. The formation energy is from the elements' crystals and molecules, whose runs had their own cutoff and k-meshes, with no correction.", "check_against_measurements": {"summary": "Against measurements on amorphous metals, this method's mean error, and its root-mean-square error in a change, were: density 3% high and 9% (31 cases); Young's modulus 9% low and 17% (58 cases, and 2 with no value). Over amorphous materials of all sorts, they were 1% high and 2% for 50 bond lengths, and 1% high and 13% for 53 coordination numbers. No formation energy or thermal conductivity was compared. Magnetisations were compared almost only for alloys rich in Fe, Co and Ni. The spins start parallel, so a dilute alloy can keep a moment here and really be no ferromagnet, as Co₄₅Y₅₅ did, with 0.12 T. Moduli for which DFT relaxed the atoms under strain, as here, weren't compared with measurements. In those that were, a learned potential proposed how the atoms shift, which relaxes them less fully, and so gives stiffer values. So this record's method is probably further below measured moduli, on average, than that comparison shows.", "properties": {"density": {"bar": "missed, with an error in a change of 9%, against a bar of 5.5% and 80% for predicting no change", "least_change_taken_as_resolved": "10%"}, "Young's modulus": {"bar": "unchecked", "least_change_taken_as_resolved": "22%"}}}, "density_g_per_cm3": {"mean": 7.854, "standard_error": 0.01, "cells": 6}, "youngs_modulus_gpa": {"mean": 73.826, "standard_error": 3.304, "cells": 3}, "mean_coordination": {"mean": 11.967, "standard_error": 0.008, "cells": 6}, "mean_bond_length_angstrom": {"mean": 2.773, "standard_error": 0.004, "cells": 6}, "formation_energy_ev_per_atom": {"mean": -0.066, "standard_error": 0.003, "cells": 6}, "reuss_lower_bound_on_youngs_modulus_gpa": 64.722, "neighbours": {"Cu": {"Cu": {"number": 6.353, "median_distance_angstrom": 2.573}, "Zr": {"number": 5.234, "median_distance_angstrom": 2.834}}, "Zr": {"Cu": {"number": 10.626, "median_distance_angstrom": 2.834}, "Zr": {"number": 5.586, "median_distance_angstrom": 3.412}}}, "notes_on_the_results": {"remarks": ["Cell 1 gave no elastic constants. An atom moved by over 0.15 Å under a strain of 1%, which doesn't count as elastic.", "Cell 5 gave no elastic constants. An atom moved by over 0.15 Å under a strain of 1%, which doesn't count as elastic.", "Cell 6 gave no elastic constants. An atom moved by over 0.15 Å under a strain of 1%, which doesn't count as elastic."]}, "run_times": ["tight r²SCAN relaxation in our DFT code, 6 runs (99 to 101 atoms): 35 to 135 s each on 16 vCPUs (AMD EPYC, Intel Xeon).", "r²SCAN relaxations in our DFT code at a strain of each sign, 27 runs (99 to 101 atoms): 61 to 181 s each on 16 vCPUs (AMD EPYC, Intel Xeon)."]}